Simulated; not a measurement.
{"material": "amorphous Si₀.₇Zr₀.₃O₂ on Si", "family": "amorphous insulators on silicon, germanium and other cubic channels", "design": {"channel": "Si", "host": "Si", "guest": "Zr", "share": 0.3, "nitrogen": 0}, "what": "one cell of amorphous Si₀.₇Zr₀.₃O₂", "formula": "Zr11O74Si26", "method": "Quenched from the melt with the learned potential PET-MAD, which also gave the vibrations, and relaxed with its cell in r²SCAN (our DFT code). The gap with vibrations is from one snapshot, so its difference from the gap at rest is noisy. A gap is at Γ. It passes over one filled level for every 20 anions, and up to as many empty ones that are spread over fewer than ten atoms. The optical permittivity is from r²SCAN in VASP.", "check_against_measurements": {"summary": "This method failed its check, against internal photoemission from one group on 12 channels and photoemission from seven groups on silicon. Between channels, a change in the insulator's conduction edge over the channel's valence edge was 0.68 eV off (root mean square), where 0.5 was allowed and predicting no change gives 0.70. A change of insulator was 0.69 eV off for electrons, against 0.64, and 0.87 for holes, against 0.92. Without silica, both were about twice as far off as predicting no change. Against internal photoemission, the conduction edges of insulators other than silica lay 0.5 eV too low on silicon, on average, and 0.5 eV too high on germanium. Barriers for holes were 0.7 eV too high on average, and Al₂O₃'s and HfO₂'s on silicon 0.9 to 2.3 eV too high. Nine of the alloy channels weren't compared, SiGe among them. The channel's gap, which the barrier for electrons subtracts, is unchecked, as are the density, the permittivity and the bonds.", "properties": {}}, "caveats": ["By our own rule, a cell is partly crystallised if its cations' strongest Bragg peak is over half a perfect crystal's. Glassy ones have 0.15 to 0.4 of it, and some lie between.", "The hybrid's gaps of these glasses can miss those of real films by about 2 eV either way. Silica's is 9.9 eV against a measured 8.9 (Afanas'ev and Stesmans, 2000)."], "quench_ps": 13.8, "partly_crystallised": false, "density_g_cm3": 2.778, "optical_permittivity_zz": 2.51, "gap_ev": {"r2scan": 4.976, "hse06": 6.13, "dielectric_dependent_pbe0": 8.403, "dielectric_dependent_pbe0_with_vibrations": 7.965}, "cations": {"Si": {"anions_around": 4.0, "median_bond_angstrom": 1.62}, "Zr": {"anions_around": 5.636, "median_bond_angstrom": 2.06}}, "largest_force_left_ev_angstrom": 0.035, "structure_from_learned_potential": {"lattice_angstrom": [[12.035, 0.0, 0.0], [0.0, 12.035, 0.0], [0.0, 0.0, 12.035]], "sites_fractional": [["O", 0.3346, 0.5682, 0.4683], ["O", 0.8825, 0.7489, 0.7219], ["O", 0.8723, 0.8002, 0.9396], ["Si", 0.9969, 0.0993, 0.1252], ["O", 0.5192, 0.1867, 0.0559], ["Zr", 0.581, 0.9107, 0.8359], ["Si", 0.5952, 0.2962, 0.0625], ["O", 0.2598, 0.6647, 0.272], ["O", 0.4077, 0.7385, 0.6169], ["O", 0.2748, 0.1794, 0.1805], ["O", 0.5401, 0.2132, 0.6181], ["O", 0.2623, 0.2499, 0.9579], ["O", 0.285, 0.8872, 0.2203], ["O", 0.8289, 0.7637, 0.3249], ["O", 0.5719, 0.5721, 0.5085], ["Zr", 0.7843, 0.6052, 0.0122], ["Si", 0.9962, 0.0356, 0.7009], ["Zr", 0.2276, 0.0533, 0.5369], ["O", 0.0594, 0.3178, 0.314], ["Zr", 0.3322, 0.0469, 0.2637], ["O", 0.92, 0.6931, 0.1228], ["Si", 0.4012, 0.8378, 0.5324], ["Si", 0.9243, 0.816, 0.0642], ["Si", 0.9462, 0.8121, 0.8191], ["O", 0.2259, 0.4524, 0.3218], ["O", 0.2417, 0.1812, 0.6374], ["O", 0.4816, 0.0287, 0.1941], ["O", 0.4228, 0.5225, 0.2654], ["Si", 0.4951, 0.0522, 0.0619], ["O", 0.0782, 0.8132, 0.2914], ["O", 0.0351, 0.1425, 0.7823], ["O", 0.065, 0.3538, 0.8953], ["Si", 0.6055, 0.6389, 0.812], ["O", 0.0642, 0.0044, 0.191], ["O", 0.1803, 0.0121, 0.3713], ["O", 0.4089, 0.18, 0.7983], ["Zr", 0.4437, 0.5747, 0.6042], ["O", 0.8649, 0.9001, 0.1468], ["Si", 0.2121, 0.2381, 0.0788], ["O", 0.4936, 0.5852, 0.7677], ["O", 0.6746, 0.0889, 0.4847], ["Si", 0.5457, 0.4953, 0.2188], ["O", 0.6841, 0.6623, 0.7028], ["O", 0.0654, 0.7518, 0.8481], ["O", 0.7164, 0.2719, 0.1203], ["Zr", 0.0854, 0.6884, 0.1888], ["Si", 0.316, 0.5496, 0.3408], ["Si", 0.0711, 0.9491, 0.3161], ["Si", 0.6865, 0.287, 0.8357], ["O", 0.9678, 0.9401, 0.7946], ["O", 0.1435, 0.6408, 0.0265], ["O", 0.2519, 0.8271, 0.9532], ["Zr", 0.8372, 0.0569, 0.4615], ["O", 0.8905, 0.0541, 0.6217], ["Si", 0.3197, 0.9399, 0.9134], ["Si", 0.8148, 0.3605, 0.1428], ["O", 0.5206, 0.8874, 0.4932], ["O", 0.3698, 0.0146, 0.0161], ["O", 0.8518, 0.3581, 0.2717], ["O", 0.6811, 0.5652, 0.8985], ["O", 0.4648, 0.4085, 0.6213], ["O", 0.6726, 0.8172, 0.1803], ["O", 0.4573, 0.7624, 0.2378], ["O", 0.6628, 0.3774, 0.5146], ["Si", 0.7511, 0.7059, 0.4199], ["Si", 0.5863, 0.7308, 0.2379], ["O", 0.2319, 0.0198, 0.8493], ["O", 0.7717, 0.5723, 0.4358], ["O", 0.7069, 0.8805, 0.7241], ["O", 0.9251, 0.3435, 0.0616], ["O", 0.9214, 0.0847, 0.0155], ["Zr", 0.5273, 0.0482, 0.517], ["O", 0.97, 0.9727, 0.3966], ["Si", 0.1271, 0.4099, 0.2461], ["Zr", 0.2448, 0.1742, 0.8037], ["O", 0.53, 0.022, 0.6929], ["O", 0.5955, 0.6134, 0.1674], ["O", 0.9, 0.2075, 0.4289], ["O", 0.0996, 0.9994, 0.6233], ["O", 0.6234, 0.4583, 0.3205], ["O", 0.6591, 0.3596, 0.727], ["O", 0.9307, 0.1675, 0.2188], ["Zr", 0.0388, 0.4628, 0.0068], ["O", 0.7681, 0.7738, 0.5347], ["O", 0.4179, 0.8978, 0.8369], ["Si", 0.9351, 0.2617, 0.3149], ["O", 0.0607, 0.8289, 0.0549], ["Si", 0.5805, 0.346, 0.6177], ["O", 0.92, 0.5509, 0.943], ["O", 0.5845, 0.9888, 0.9844], ["O", 0.3335, 0.8061, 0.4184], ["O", 0.7722, 0.4843, 0.1156], ["O", 0.1699, 0.3653, 0.1228], ["Si", 0.1384, 0.761, 0.9598], ["Si", 0.5217, 0.1479, 0.7381], ["Zr", 0.9589, 0.2176, 0.9148], ["Si", 0.66, 0.4936, 0.4456], ["O", 0.5345, 0.3969, 0.1292], ["Si", 0.3351, 0.7849, 0.2872], ["O", 0.6237, 0.3422, 0.9402], ["O", 0.6271, 0.718, 0.3647], ["O", 0.3859, 0.0887, 0.417], ["O", 0.6296, 0.165, 0.8163], ["O", 0.3365, 0.9449, 0.586], ["O", 0.5948, 0.7544, 0.8818], ["Si", 0.7801, 0.8697, 0.251], ["O", 0.8171, 0.2683, 0.8568], ["O", 0.0912, 0.1766, 0.0603], ["Si", 0.7567, 0.7701, 0.6696], ["O", 0.7596, 0.9731, 0.3268], ["O", 0.0564, 0.5187, 0.2017]]}, "structure_after_r2scan": {"lattice_angstrom": [[12.111, -0.312, -0.083], [-0.312, 12.288, -0.14], [-0.083, -0.14, 11.73]], "sites_fractional": [["O", 0.345, 0.5783, 0.471], ["O", 0.8692, 0.745, 0.7243], ["O", 0.8737, 0.8006, 0.9434], ["Si", 0.9942, 0.1009, 0.1249], ["O", 0.5146, 0.19, 0.0434], ["Zr", 0.5719, 0.912, 0.8309], ["Si", 0.5935, 0.2978, 0.0609], ["O", 0.2635, 0.6671, 0.2681], ["O", 0.4481, 0.748, 0.6138], ["O", 0.274, 0.1828, 0.1783], ["O", 0.5346, 0.2194, 0.6181], ["O", 0.2566, 0.2518, 0.9549], ["O", 0.2934, 0.8848, 0.2171], ["O", 0.8261, 0.7631, 0.3299], ["O", 0.5806, 0.571, 0.5077], ["Zr", 0.7799, 0.5988, 0.0333], ["Si", 0.0023, 0.0269, 0.7009], ["Zr", 0.2374, 0.0389, 0.5363], ["O", 0.0605, 0.3217, 0.3135], ["Zr", 0.3317, 0.0491, 0.2542], ["O", 0.9194, 0.6923, 0.1281], ["Si", 0.4223, 0.8415, 0.5282], ["Si", 0.928, 0.8129, 0.0702], ["Si", 0.9423, 0.8089, 0.8201], ["O", 0.2222, 0.4635, 0.3299], ["O", 0.2537, 0.1693, 0.6345], ["O", 0.4856, 0.0425, 0.1953], ["O", 0.418, 0.5257, 0.2583], ["Si", 0.4945, 0.0584, 0.0584], ["O", 0.0782, 0.8179, 0.2895], ["O", 0.0424, 0.1362, 0.7829], ["O", 0.0577, 0.3556, 0.8984], ["Si", 0.588, 0.6462, 0.83], ["O", 0.0657, 0.0088, 0.1836], ["O", 0.1837, 0.0096, 0.3663], ["O", 0.4123, 0.1668, 0.8054], ["Zr", 0.4557, 0.5814, 0.6083], ["O", 0.8734, 0.8963, 0.1554], ["Si", 0.2095, 0.2449, 0.0805], ["O", 0.476, 0.5865, 0.7829], ["O", 0.6871, 0.1095, 0.4798], ["Si", 0.5371, 0.4924, 0.2119], ["O", 0.6643, 0.6622, 0.7153], ["O", 0.0581, 0.7486, 0.8447], ["O", 0.705, 0.2726, 0.1337], ["Zr", 0.0888, 0.6887, 0.1926], ["Si", 0.3184, 0.5581, 0.3404], ["Si", 0.0696, 0.9515, 0.3098], ["Si", 0.6956, 0.2913, 0.8334], ["O", 0.9723, 0.9334, 0.7948], ["O", 0.1363, 0.6416, 0.0252], ["O", 0.2498, 0.8242, 0.9516], ["Zr", 0.8416, 0.0567, 0.4614], ["O", 0.8939, 0.0431, 0.6235], ["Si", 0.3146, 0.9381, 0.9113], ["Si", 0.8109, 0.357, 0.1552], ["O", 0.5337, 0.9058, 0.4836], ["O", 0.3671, 0.0127, 0.0194], ["O", 0.8512, 0.3472, 0.2861], ["O", 0.6638, 0.583, 0.9207], ["O", 0.4729, 0.4165, 0.6222], ["O", 0.6816, 0.8048, 0.1705], ["O", 0.4617, 0.7612, 0.2145], ["O", 0.6612, 0.3779, 0.5099], ["Si", 0.7428, 0.7005, 0.4177], ["Si", 0.5864, 0.725, 0.2257], ["O", 0.2257, 0.0136, 0.8515], ["O", 0.7687, 0.571, 0.4228], ["O", 0.701, 0.8763, 0.7279], ["O", 0.9173, 0.3421, 0.0699], ["O", 0.9172, 0.0855, 0.0121], ["Zr", 0.539, 0.0627, 0.505], ["O", 0.9693, 0.9764, 0.3889], ["Si", 0.1269, 0.4153, 0.2469], ["Zr", 0.248, 0.1644, 0.8042], ["O", 0.5351, 0.0281, 0.6837], ["O", 0.5948, 0.6059, 0.1594], ["O", 0.9149, 0.2048, 0.4407], ["O", 0.1028, 0.9924, 0.6209], ["O", 0.6105, 0.4522, 0.3155], ["O", 0.6654, 0.3649, 0.7269], ["O", 0.9301, 0.1617, 0.2252], ["Zr", 0.0271, 0.464, 0.0092], ["O", 0.7528, 0.7629, 0.5389], ["O", 0.4088, 0.9045, 0.8275], ["Si", 0.9391, 0.2587, 0.322], ["O", 0.0637, 0.8246, 0.0583], ["Si", 0.5815, 0.3504, 0.6177], ["O", 0.9048, 0.5426, 0.9507], ["O", 0.5806, 0.996, 0.9802], ["O", 0.358, 0.7979, 0.4115], ["O", 0.7724, 0.4791, 0.1359], ["O", 0.174, 0.3699, 0.1246], ["Si", 0.1344, 0.7582, 0.958], ["Si", 0.5223, 0.1486, 0.7375], ["Zr", 0.9601, 0.2158, 0.9115], ["Si", 0.658, 0.4903, 0.4404], ["O", 0.5246, 0.3948, 0.1188], ["Si", 0.3469, 0.7852, 0.2768], ["O", 0.6417, 0.3466, 0.9439], ["O", 0.6208, 0.7139, 0.3576], ["O", 0.3881, 0.0864, 0.4132], ["O", 0.632, 0.1727, 0.8145], ["O", 0.3411, 0.9314, 0.5815], ["O", 0.5738, 0.7644, 0.8899], ["Si", 0.7821, 0.8642, 0.2542], ["O", 0.8244, 0.2697, 0.8478], ["O", 0.0853, 0.1852, 0.0634], ["Si", 0.7434, 0.7646, 0.6762], ["O", 0.7532, 0.9644, 0.3314], ["O", 0.0569, 0.5184, 0.2004]]}, "run_times": ["r²SCAN and HSE06 on the channel's crystal in our DFT code (8 atoms): 26 s on 16 vCPUs (Intel Xeon).", "melt, quench and vibrations of the glass with PET-MAD, 6 runs (111 atoms): 1,100 to 2,789 s each on 4 vCPUs (AMD EPYC, Intel Xeon).", "r²SCAN relaxation of the glass in our DFT code, 6 runs (111 atoms): 137 to 367 s each on 16 vCPUs (AMD EPYC, Intel Xeon).", "levels of the glass in our DFT code, once with HSE06 and twice with dielectric-dependent PBE0, 6 runs (111 atoms): 236 to 490 s each on 16 vCPUs (AMD EPYC, Intel Xeon).", "melt and quench of the insulator on the channel with PET-MAD, 10 runs (224 atoms): 1,197 to 2,901 s each on 16 vCPUs (AMD EPYC, Intel Xeon).", "r²SCAN relaxation of the stack in our DFT code, 10 runs (224 atoms): 91 to 194 s each on 16 vCPUs (AMD EPYC, Intel Xeon)."]}